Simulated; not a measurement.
{"formula": "Y2FeIrO7", "space_group": "Imma", "property": "plasma frequency and Fermi velocity", "method": {"name": "r²SCAN+U (U = 2.5 eV on Fe)", "program": "The DFT code and BoltzTraP2 26.3.1", "known_error": "In our tests on 28 metals, its plasma frequencies missed the measured ones by 13% in the median and were mostly too high, most of all in the magnets Fe and FeSn, at 1.7 and 2.6 times the measured."}, "notes": ["BoltzTraP2 interpolated the bands from 865 irreducible k-points. The sums over the Fermi surface are at 300 K, without spin–orbit coupling. The plasma frequency is Drude's, unscreened. All electrons are taken to have one mean free path λ, which isn't calculated. Correlations that make electrons heavier are left out.", "These figures depend on the U, and this method can leave a real Mott insulator metallic.", "These are the figures of the magnetic order that is given, and can change much with that order.", "The remaining notes are on the crystal's structure and ground state.", "The magnetic orders were compared without spin–orbit coupling, which is strong on Ir, and can change which is lowest.", "r²SCAN+U can choose the wrong magnetic order, or give one to a crystal that really has none."], "caution": "Some of these results are doubtful; see the notes after them.", "structure": {"cell": {"a": 7.151, "b": 7.187, "c": 10.158}, "sites": [["Y", "4a", 0, 0, 0], ["Y", "4c", 0.25, 0.25, 0.25], ["Fe", "4d", 0.25, 0.25, 0.75], ["Ir", "4b", 0, 0, 0.5], ["O", "4e", 0, 0.25, 0.126], ["O", "4e", 0, 0.25, 0.4158], ["O", "4e", 0, 0.25, 0.8377], ["O", "16j", 0.2041, 0.0351, 0.625]], "relaxed_in": "r²SCAN+U (U = 2.5 eV on Fe)", "starting_structure": "a guess, made by putting other elements into another crystal's structure, and relaxing or resizing it with learned potentials"}, "values": {"plasma_frequency_eV": 0.44, "rms_fermi_velocity_1e5_m_per_s": 1.24, "resistivity_times_mean_free_path_1e-16_ohm_m2": 372, "lowest_plasma_frequency_eV": 0.27, "highest_plasma_frequency_eV": 0.63, "resistivity_times_mean_free_path_along_best_axis_1e-16_ohm_m2": 224, "resistivity_times_mean_free_path_along_worst_axis_1e-16_ohm_m2": 728, "spin_polarisation_of_current_percent": 100}, "ground_state": {"method": "r²SCAN+U", "program": "dft", "energy_above_hull_meV_per_atom": 0, "magnetic_order": "ferrimagnetic", "kind_of_order_is_decided_in_this_method": false}, "notes_on_the_results": {"notes": ["The plasma frequency is 0.63 eV along b, 0.33 along a and 0.27 along c, with a root mean square of 0.44.", "The resistivity times λ is 224 × 10⁻¹⁶ Ω m² along b, 447 along a and 728 along c, with a harmonic mean of 372.", "The mean plasma frequency is 0.44 eV for the majority spin and 0.00 eV for the minority spin, which add in squares. In these sums the two spins have 0.06 and 0.00 states per eV and atom. With one relaxation time, the current's spin polarisation is 100%, in favour of the majority spin.", "In this method it has few carriers, whose number rests on a slight overlap of the bands, so these figures are only rough.", "The remaining notes are on the crystal's structure and ground state.", "The magnetic order is undecided, since the lowest states are too close to rank with confidence.", "The crystal comes out as a metal with its U, which suits insulators: a U favours moments, and an order of charges or orbitals that would open a gap can be missed.", "Spin–orbit coupling takes the ground state's density of states at the Fermi level from 0.09 to 0.26 per eV per atom."]}, "run_times": {"this_property": ["r²SCAN+U single point with band energies, 8 runs (22 atoms, 384 k-points, spin-polarised): from 42 s (bands at 125 k-points) to 84 s (bands at 343 k-points) on 16 vCPUs (AMD EPYC), summing to 9.3 min.", "BoltzTraP2, band interpolation and Boltzmann transport, 4 runs (22 atoms, 7 bands): from 3 s (58 irreducible k-points) to 5 s (865 irreducible k-points) on 4 vCPUs (Intel Xeon), summing to 16 s.", "Together these used 2.5 vCPU-hours."]}}